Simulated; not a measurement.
{"formula": "AgAuTe", "space_group": "C2/m", "property": "Seebeck coefficient against doping and temperature", "of": {"carriers": "electrons"}, "method": {"name": "Boltzmann equation at a constant relaxation time, on HSE06's bands with spin–orbit coupling, as our own script fitted them to its levels and r²SCAN's", "program": "The DFT code and BoltzTraP2 26.3.1", "known_error": "In our tests on five undoped semimetals at 300 K, it had the wrong sign in two, and missed the measured coefficients by 8 to 79 μV/K, while it gave another, Fe₂VAl, a false gap of about 1 eV. In later tests with the DFT code on ScAs and WSi₂, whose bands overlap by over 1 eV, it had the right signs, and missed their small coefficients by up to 7 μV/K. Our only test on a doped crystal whose bands overlap by over 0.1 eV in r²SCAN was Cu₃SbSe₄, which is really a semiconductor, and there it missed measured coefficients by up to 370 μV/K."}, "notes": ["Each mass is that of one parabolic band with as many electrons and the same conductivity or Seebeck coefficient. Those are of the electrons alone, and count the undoped crystal's own among them.", "The values without an axis are for grains of all orientations side by side. In so low a symmetry the axes are the conductivity's principal ones, which are found anew at each doping and temperature.", "While one sign of carrier conducts, the coefficient depends on how the relaxation time changes with energy, and not on its length. The second set of values has scattering in proportion to the density of states, which in doped crystals missed measurements by more, nearly always falling short, and sometimes had the wrong sign. Among undoped semimetals it had the measured sign in CoSi, NbP, NbAs, TaAs and ScAs, but on r²SCAN's bands not in Fe₂VAl.", "Doping only moves the Fermi level in the static crystal's bands, which is crude at 10²¹ per cm³. Phonon drag and polarons are left out, and whether the crystal can be so doped or so heated isn't calculated."], "caution": "Some of these results are doubtful; see the notes after them.", "values": {"net_doping_per_cm3": [1e+18, 1e+19, 1e+20, 1e+21], "seebeck_coefficient_microvolt_per_K": {"300 K": [5, 5, 4, -10], "600 K": [11, 11, 9, -18], "900 K": [16, 15, 12, -23]}, "seebeck_coefficient_with_scattering_by_density_of_states_microvolt_per_K": {"300 K": [-7, -7, -6, -12], "600 K": [-18, -18, -17, -23], "900 K": [-30, -30, -30, -29]}, "seebeck_coefficient_by_axis_microvolt_per_K": {"best conducting": {"300 K": [9, 8, 4, -12], "600 K": [16, 15, 6, -22], "900 K": [19, 18, 6, -30]}, "second": {"300 K": [4, 4, 9, -13], "600 K": [10, 11, 20, -23], "900 K": [21, 22, 33, -31]}, "third": {"300 K": [2, 2, 1, 2], "600 K": [4, 4, 2, 12], "900 K": [4, 4, 0, 23]}}, "conductivity_over_relaxation_time_1e18_per_ohm_m_s": {"300 K": [78, 78, 77, 86], "600 K": [79, 79, 78, 87], "900 K": [81, 81, 80, 89]}, "conductivity_over_relaxation_time_by_axis_1e18_per_ohm_m_s": {"best conducting": {"300 K": [98, 98, 96, 140], "600 K": [99, 99, 97, 140], "900 K": [100, 100, 100, 140]}, "second": {"300 K": [71, 71, 69, 84], "600 K": [72, 72, 70, 85], "900 K": [73, 73, 71, 87]}, "third": {"300 K": [65, 65, 65, 33], "600 K": [66, 66, 66, 35], "900 K": [68, 68, 68, 38]}}, "undoped_seebeck_coefficient_microvolt_per_K": {"300 K": 5, "600 K": 11, "900 K": 16}, "undoped_seebeck_coefficient_with_scattering_by_density_of_states_microvolt_per_K": {"300 K": -7, "600 K": -18, "900 K": -31}, "undoped_seebeck_coefficient_by_axis_microvolt_per_K": {"best conducting": {"300 K": 9, "600 K": 16, "900 K": 20}, "second": {"300 K": 4, "600 K": 10, "900 K": 21}, "third": {"300 K": 2, "600 K": 4, "900 K": 4}}, "undoped_conductivity_over_relaxation_time_1e18_per_ohm_m_s": {"300 K": 78, "600 K": 79, "900 K": 81}, "undoped_conductivity_over_relaxation_time_by_axis_1e18_per_ohm_m_s": {"best conducting": {"300 K": 98, "600 K": 99, "900 K": 100}, "second": {"300 K": 71, "600 K": 72, "900 K": 73}, "third": {"300 K": 65, "600 K": 66, "900 K": 68}}, "undoped_carriers_of_each_sign_per_cm3": {"300 K": 3.7e+20, "600 K": 3.9e+20, "900 K": 4.2e+20}, "fermi_level_above_the_conduction_band_bottom_eV": {"300 K": [0.64, 0.64, 0.67, 0.99], "600 K": [0.65, 0.65, 0.68, 0.99], "900 K": [0.66, 0.66, 0.69, 0.99]}, "conductivity_mass_in_electron_masses": {"300 K": [0.21, 0.22, 0.22, 0.33], "600 K": [0.22, 0.22, 0.23, 0.33], "900 K": [0.23, 0.23, 0.24, 0.33]}, "seebeck_mass_in_electron_masses": {"300 K": [0.27, 0.27, 0.27, 0.35], "600 K": [0.27, 0.27, 0.27, 0.34], "900 K": [0.28, 0.28, 0.28, 0.34]}, "highest_power_factor_over_relaxation_time_1e10_W_per_m_K2_s": {"300 K": 0.89, "600 K": 2.7, "900 K": 4.5}, "doping_at_that_power_factor_per_cm3": {"300 K": 1e+21, "600 K": 1e+21, "900 K": 1e+21}, "seebeck_coefficient_at_that_power_factor_microvolt_per_K": {"300 K": -10, "600 K": -18, "900 K": -23}, "overlap_of_these_bands_eV": 0.9}, "structure": {"cell": {"a": 7.625, "b": 6.922, "c": 5.579, "beta": 99.86}, "sites": [["Ag", "4i", 0.0503, 0, 0.2596], ["Au", "4e", 0.25, 0.25, 0], ["Te", "4i", 0.3185, 0, 0.6746]], "relaxed_in": "r²SCAN+rVV10", "starting_structure": "a calculated one from the Alexandria database"}, "ground_state": {"method": "r²SCAN+rVV10", "program": "dft", "energy_above_hull_meV_per_atom": 21, "magnetic_order": "none"}, "notes_on_the_results": {"notes": ["The bands are r²SCAN's, corrected by a fit to HSE06's own levels at 56 k-points. Near the edges the fit misses a point that is left out of it by about 17 meV, on average.", "The bands have an overlap of 0.90 eV, against an overlap of 0.91 eV in r²SCAN with spin–orbit coupling. A narrow gap or an overlap can change much with the method, and these results with it. HSE06 was made self-consistent on a thin k-mesh, which can widen a narrow gap by about 0.05 eV.", "Within 0.3 eV of their bottom, the conduction bands have minima at a point near k = (0.86, 0, −0.18) (2 valleys). Here k is in the reciprocal axes of the conventional cell. Valleys with a barrier of under 15 meV between them count as one.", "BoltzTraP2 interpolated the bands from 618 k-points that symmetry leaves distinct, and misses further points in and around the overlap by about 6 meV.", "If the real crystal has a gap, even HSE06 may leave it too narrow or closed, since the structure was relaxed without one, which can move the bonds that set it.", "The undoped crystal's own electrons and holes change the coefficient by 10 μV/K or more up to 10²⁰ per cm³ at 300 K, up to 10²⁰ at 600 K and up to 10²⁰ at 900 K, and the second set's often at heavier doping and lower temperature too. Those values, of which some even have their sign reversed, hang on the overlap, and on giving electrons and holes the same relaxation time.", "The undoped values hang on the overlap, and the coefficient above all on the assumption that electrons and holes have the same relaxation time. At 300, 600 and 900 K the two sets disagree even in its sign, so the bands alone don't settle it.", "The highest power factor is sought among the dopings of 10¹⁷ to 10²¹ per cm³ that give the coefficient the carriers' own sign, and leave the Fermi level within 0.5 eV of the overlap. At 300, 600 and 900 K it is still rising at one of those limits. At 300, 600 and 900 K its coefficient is under 100 μV/K in size, so the carriers' own conduction of heat would leave a poor thermoelectric.", "The remaining notes are on the crystal's structure and ground state.", "The crystal's relaxation began in space group P2_1/c with 12 atoms in the primitive cell, and ended within 0.03 Å of the higher symmetry of space group C2/m."]}, "run_times": {"this_property": ["r²SCAN single point, 2 runs (6 atoms): 7 s (60 k-points) and 29 s (648 k-points) on 4 vCPUs (AMD EPYC).", "r²SCAN single point with band energies (6 atoms, 320 k-points, bands at 418 k-points): 15 s on 16 vCPUs (AMD EPYC).", "r²SCAN+SOC single point with band energies, 9 runs (6 atoms, 336 k-points): from 14 s (bands at 88 k-points) to 42 s (bands at 103 k-points) on 16 vCPUs, summing to 4.5 min.", "Gaussian-process model of a hybrid's correction to the bands, 4 runs: 1 to 2 s each on 4 vCPUs (AMD EPYC), summing to 6 s.", "HSE06+SOC single point with band energies, 3 runs (6 atoms, 30 k-points, light settings): from 40 s (bands at 18 k-points) to 88 s (bands at 13 k-points) on 16 vCPUs, summing to 2.8 min.", "BoltzTraP2, band interpolation and Boltzmann transport (6 atoms, 5 bands, 618 irreducible k-points): 7 s on 4 vCPUs (AMD EPYC).", "BoltzTraP2, band interpolation and search for valleys (6 atoms, 5 bands, 618 irreducible k-points): 6 s on 4 vCPUs (AMD EPYC).", "Together these used 2.1 vCPU-hours."]}}